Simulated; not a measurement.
{"formula": "TlGaSiO4", "space_group": "P6_3", "property": "spin–orbit splittings at the band edges", "method": {"name": "r²SCAN with spin–orbit coupling", "program": "dft", "known_error": "In our tests on 11 semiconductors with no atom heavier than tellurium, r²SCAN's split-off energies were typically 5% under the measured ones (in Carrier and Wei, arXiv:cond-mat/0403409), while its gaps are usually too narrow, and its spin splittings have had only one test against measurement (Sakano et al., arXiv:1205.3005)."}, "notes": ["The bands, and so the gap, were made self-consistent with spin–orbit coupling, with no atom moved.", "Coordinates of k are in the reciprocal axes of the conventional cell.", "The remaining notes are on the crystal's structure and ground state.", "The gap in r²SCAN is typically 20 to 30% too narrow, by our tests.", "With spin–orbit coupling a gap in r²SCAN is usually too narrow, so it needn't be nearer the real one than the gap without."], "values": {"r²SCAN_gap_without_the_coupling_eV": 4.56, "r²SCAN_gap_with_the_coupling_eV": 4.35, "valence_top_at": "near k = (0.33, 0.33, 0.33)", "conduction_bottom_at": "M", "valence_spin_splitting_meV": 2, "conduction_spin_splitting_meV": 0, "conduction_spin_splitting_coefficient_α_eV_Å": 0.06}, "structure": {"cell": {"a": 5.263, "c": 8.996}, "sites": [["Tl", "2a", 0, 0, 0], ["Ga", "2b", "1/3", "2/3", 0.2006], ["Si", "2b", "1/3", "2/3", 0.8176], ["O", "2b", "1/3", "2/3", 0.9978], ["O", "6c", 0.0237, 0.6302, 0.7601]], "relaxed_in": "r²SCAN", "starting_structure": "a calculated one, made by putting other elements into a structure from the Materials Project or the Crystallography Open Database and relaxing it with the learned potential PET-OMat"}, "ground_state": {"method": "r²SCAN", "program": "dft", "energy_above_hull_meV_per_atom": 0, "magnetic_order": "none"}, "notes_on_the_results": {"notes": ["Without the coupling, neither edge is a threefold level that lies clear of the other bands, so no split-off energy is given.", "Spins at the valence edge: the band's two branches lie 1.6 meV apart. The edge is a valley away from the k-points at which time reversal makes them meet, so it has no linear coefficient.", "Spins at the conduction edge: the band's two branches lie within 1 meV of each other. Near M they part by 2αk, with a linear coefficient α of 0.06 eV Å roughly across [3 2 0] and next to nothing along it. The spins turn the opposite way to k as k goes round the point, in Dresselhaus's pattern. Their component along any one axis makes up at most 50% of their squared length, with each direction of k weighted by its splitting squared. Rashba's pattern makes up 12% of the spins' squared length, with the same weights."]}, "run_times": {"this_property": ["r²SCAN+SOC single point with band energies (14 atoms, 75 k-points, with a search for the band edges over many further k-points): 26 s on 16 vCPUs (Intel Xeon)."]}}